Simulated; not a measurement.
{"formula": "Sc3AuSi3", "space_group": "C2/m", "property": "Bader charges", "method": {"name": "r²SCAN, with Bader's analysis of the density", "program": "our DFT code", "known_error": "In our tests on over 100 crystals, our DFT code's and VASP's mean charges of an element differed by 0.01 e in the median, and by about 0.3 e at most, in perchlorates, where our DFT code's match a calculation with all the electrons."}, "notes": ["Sites are numbered by element in the order of the structure's list, and are given only where an element's atoms differ by 0.05 e or more.", "A Bader charge is not an oxidation state: in a salt it's usually smaller, and in an alloy it also counts how the atoms share the space.", "Our own script averages the atoms' charges, and gives any maximum of the density on a bond between two like atoms of a non-metal or metalloid to those atoms.", "Electrons between the atoms, as in an electride, count as an atom's unless the density has a maximum there.", "The values leave out spin–orbit coupling."], "caution": "The crystal's structure or ground state is in some doubt; see the notes after the results.", "values": {"mean_charges_e": {"Sc": 1.51, "Au": -1.57, "Si": -0.99}, "charges_of_unlike_sites_e": {"Sc1": 1.56, "Sc2": 1.47, "Sc3": 1.51, "Si1": -0.21, "Si2": -1.52, "Si3": -1.25}, "mean_basin_volumes_Å3": {"Sc": 11.7, "Au": 24.3, "Si": 22.0}}, "structure": {"cell": {"a": 10.019, "b": 4.086, "c": 13.02, "beta": 109.7}, "sites": [["Sc", "4i", 0.0226, 0, 0.3726], ["Sc", "4i", 0.1054, 0, 0.9261], ["Sc", "4i", 0.2359, 0, 0.2182], ["Au", "4i", 0.2608, 0, 0.6119], ["Si", "4i", 0.3775, 0, 0.4544], ["Si", "4i", 0.3862, 0, 0.9257], ["Si", "4i", 0.4819, 0, 0.7768]], "relaxed_in": "r²SCAN", "starting_structure": "a calculated one from the Alexandria database"}, "ground_state": {"method": "r²SCAN", "program": "our DFT code", "energy_above_hull_meV_per_atom": 28, "magnetic_order": "none"}, "notes_on_the_results": {"notes": ["The remaining notes are on the crystal's structure and ground state.", "Another structure of this formula, one built by analogy with a form of Sc₃PtSi₃, in space group Pnma, lies 23 meV per atom below the crystal."]}, "run_times": {"this_property": ["Our DFT code, r²SCAN single point with Bader charges (14 atoms, 400 k-points): 18 s on 16 vCPUs (AMD EPYC)."]}}